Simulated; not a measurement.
{"formula": "Sr3CoTa2O9", "space_group": "P-3m1", "property": "electronic permittivity and Born charges", "method": {"name": "HSE06 perturbation theory, with the ions held, on the structure from r²SCAN+U (U = 2.3 eV on Co), in its magnetic order and averaged over that order's domains", "program": "dft", "known_error": "In our tests of HSE06 on 15 magnetic insulators, beside four in which it gave no value or didn't finish, the electronic permittivity was typically 6% from the measured one, and no crystal's mean error was much over 10%, except in two compounds of Eu, whose values were 20 and 51% too high."}, "notes": ["The indices and the reflectance, at normal incidence, hold well below the gap and above the vibrations, and the polarisability is by Clausius and Mossotti's relation. A single permittivity is a mean over directions, and the single index and the reflectance follow from the mean electronic permittivity. The principal indices are listed lowest first, and the birefringence is their spread.", "Tensors have x along a and y in the plane of a and b, and a Born tensor is that of the atom at its site's listed position, with a row for each direction of the field. An element's sites are numbered in the structure's order.", "The values leave out spin–orbit coupling.", "The remaining notes are on the crystal's structure and ground state.", "In our tests on oxides, the gap in r²SCAN with a U missed measured ones by 0.5 eV on average, and was about as often too wide as too narrow.", "r²SCAN+U can choose the wrong magnetic order, or give one to a crystal that really has none."], "caution": "Some of these results are doubtful; see the notes after them.", "structure": {"cell": {"a": 5.663, "c": 6.984}, "sites": [["Sr", "1a", 0, 0, 0], ["Sr", "2d", "1/3", "2/3", 0.3406], ["Co", "1b", 0, 0, 0.5], ["Ta", "2d", "1/3", "2/3", 0.8229], ["O", "3e", 0.5, 0, 0], ["O", "6i", 0.17, 0.83, 0.6735]], "relaxed_in": "r²SCAN+U (U = 2.3 eV on Co)", "starting_structure": "a calculated one, made by putting other elements into a structure from the Materials Project or the Crystallography Open Database and relaxing it with the learned potential PET-OMat"}, "values": {"electronic_permittivity": 4.13, "refractive_index": 2.03, "principal_refractive_indices": [2.024, 2.037, 2.037], "birefringence": 0.013, "reflectance_below_the_gap": 0.116, "electronic_polarisability_Å3_per_formula_unit": 23.6, "electronic_permittivity_tensor": [[4.15, 0, 0], [0, 4.15, 0], [0, 0, 4.09]], "born_charges_e": [{"site": "Sr1", "mean": 2.56, "tensor": [[2.73, 0, 0], [0, 2.73, 0], [0, 0, 2.21]]}, {"site": "Sr2", "mean": 2.6, "tensor": [[2.52, 0, 0], [0, 2.52, 0], [0, 0, 2.75]]}, {"site": "Co", "mean": 2.51, "tensor": [[2.44, 0, 0], [0, 2.44, 0], [0, 0, 2.65]]}, {"site": "Ta", "mean": 6.58, "tensor": [[6.71, 0, 0], [0, 6.71, 0], [0, 0, 6.34]]}, {"site": "O1", "mean": -2.85, "tensor": [[-1.76, 0, 0], [0, -3.95, -1.67], [0, -1.52, -2.86]]}, {"site": "O2", "mean": -2.48, "tensor": [[-2.9, 0.67, -0.8], [0.67, -2.12, 0.46], [-0.84, 0.49, -2.41]]}]}, "ground_state": {"method": "r²SCAN+U", "program": "dft", "energy_above_hull_meV_per_atom": 0, "magnetic_order": "antiferromagnetic"}, "notes_on_the_results": {"notes": ["Those differ slightly, which adds to the error of any difference between the runs, and can by itself fail a check.", "The field's k-mesh was a little too coarse. So HSE06's response is corrected by half of the change that PBEsol+U shows from that mesh to a converged one, since HSE06's electronic permittivity changed by about that share in our tests. Uncorrected, the mean electronic permittivity is 4.10.", "The structure's stability wasn't tested in HSE06. In r²SCAN+U a vibration at Γ is imaginary, at 43i cm⁻¹."]}, "run_times": {"this_property": ["HSE06 single point (30 atoms, 12 k-points, spin-polarised): 4.0 min on 16 vCPUs (AMD EPYC).", "HSE06 DFPT permittivity and Born charges with their ground state (30 atoms, 12 k-points, spin-polarised): 22 min on 32 vCPUs (AMD EPYC).", "PBEsol+U single point, 2 runs (30 atoms, 24 k-points, spin-polarised): 35 to 60 s each on 4 vCPUs (Intel Xeon).", "PBEsol+U single point (30 atoms, 96 k-points, spin-polarised): 52 s on 16 vCPUs (Intel Xeon).", "PBEsol+U search for the lowest filling of the orbitals (30 atoms, 8 k-points, spin-polarised, light settings): 2.4 min on 4 vCPUs (Intel Xeon).", "PBEsol+U single point with band energies, 2 runs (30 atoms, 96 k-points, spin-polarised): 31 s (bands at 69 k-points) and 35 s (bands at 40 k-points) on 16 vCPUs.", "PBEsol+U DFPT permittivity and Born charges with their ground state (30 atoms, 12 k-points, spin-polarised): 2.2 min on 16 vCPUs (AMD EPYC).", "PBEsol+U DFPT permittivity and Born charges with their ground state (30 atoms, 48 k-points, further k-points of its own for the field's response, spin-polarised): 2.5 min on 16 vCPUs (AMD EPYC).", "Together these used 15 vCPU-hours."]}}